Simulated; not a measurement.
{"what": "The passage of one Ta atom through monolayer 1T-HfSe₂ with two Se vacancies, one in each face and as close as they can be.", "series": ["Metals through monolayer 1T-HfSe₂ with two Se vacancies, one in each face and as close as they can be (the metal changes)", "Ta through openings in monolayer 1T-HfSe₂ (the opening changes)", "Ta through sheets with two chalcogen vacancies, one in each face and as close as they can be (the sheet changes)"], "method": "Plane-wave PAW DFT in our DFT code, with a smooth cutoff about 450 eV, Gaussian smearing of 0.01 eV, a dipole correction and a search for lower electronic states at each minimum and top. Structures, and every value that names no other method, are from r²SCAN+rVV10 on Γ alone, at its own lattice constant. The values of HSE06+rVV10, rev-vdW-DF2, RPBE are single points at those structures, and not their own minima or saddles. HSE06's rVV10 has our DFT code's own fitted damping. RPBE has no dispersion. Each value under energies includes the change that r²SCAN+rVV10 gave on a Γ-centred 3×3 k-mesh. The periodic cell is neutral, with one guest, and the sheet free-standing, with no substrate, metal film or field. Energies are static, with no zero-point or thermal terms, and with collinear spin and no spin–orbit coupling.", "search": "The learned potential PET-MAD-S 1.6 proposed the structures: it dropped the atom on up to ten spots of each face (or of one, where they're alike) and put it at 16 random places in the sheet, all within 3.5 Å of the defect's middle, and relaxed 13 ways through, of which 3 had their minima relaxed in DFT. The minima and tops given here were then relaxed in r²SCAN+rVV10, with every atom free and the cell fixed, the tops by a climbing elastic band. The atom was also dropped into the widest channel in r²SCAN+rVV10 itself. The path is the lowest over all those hops, which may be joined through copies by symmetry. Hops that looked far lower than the highest weren't climbed. No path was tried on which the atom stays behind in place of one of the sheet's, so a lower route may exist.", "lab_check": "The barriers are unchecked, as we found no measured one for a metal's passage through a known opening. Against related measurements, mostly on supported sheets or bulk crystals, r²SCAN+rVV10 missed two of our marks. Taking a top under the free atom's energy plus 0.3 eV as passable, it gave 4 of 5 reported outcomes (3 of them inferred with DFT's help), but not the only one that was blocked, Au at bilayer silica. For K on graphene it gave a binding 46% (0.46 eV) stronger, and a height just over 7% lower, than those on graphite, against marks of 25% and 7%. It met our marks on 6 bond lengths in graphene's holes (1.2% off on average; 4 are EXAFS fits of N-doped carbon powders) and on adatoms' sites and magnetism (5 of 6 right, but not Co's site).", "known_errors": "The search can miss a lower path or minimum. A second one, with other random starts and twice the effort, moved 5 of 58 random cases' barriers by over 0.1 eV: one down by 0.4 eV (53%), and four up by 8 to 14%. Another learned potential led DFT to a barrier over 0.1 eV lower in 2 of 27 (by 4 to 5%), and to such a deeper minimum in 1 of 28 (by 7% of its binding). Cells about twice as large moved 10 barriers by 0.05 eV on average (1.5% of their mean, but 45% of the smallest), and their binding energies by up to 7%, though the cases that depend most on the k-mesh weren't among them. In 4 cases VASP, on the same structures, differed by up to 0.02 eV in the barrier (at most 8%) and up to 0.13 eV in the binding energy (29% of that one).", "definitions": "A minimum counts if the guest has pulled none of the sheet's atoms from its place and lies within 4.3 Å of the defect's axis, or else only where no other was found. A landing is the lowest such one that an atom dropped from that side relaxed into, which can lie within the sheet, or at which the proposed paths stopped at over 2.1 Å from the middle on that side, if the way from there has the same top. A barrier is the path's top over that landing, so it leaves out the energy to get away again afterwards. The binding energy is the free atom's and the empty sheet's, less that of the deepest minimum that counts, which needn't lie on the path. A height is over the sheet's middle plane, as that lies about the atom. The solid metal is bcc Ta.", "empty_sheet": {"cell": "Hf16Se30", "unstrained_lattice_constant_A": 3.755, "faces_are_alike": true, "widest_straight_channel_radius_to_the_nuclei_A": 2.28, "cell_moment_muB": {"r²SCAN+rVV10": 2.0, "HSE06+rVV10": 2.0, "rev-vdW-DF2": 2.0, "RPBE": 2.0}, "about_the_moments": "On the finer k-mesh r²SCAN+rVV10 gives the cell 1.78 μB, so these moments, and the splitting of any levels, come partly from the coarser one.", "highest_filled_and_lowest_empty_level_from_the_upper_vacuum_eV": {"r²SCAN+rVV10": [-4.89, -4.8], "HSE06+rVV10": [-4.94, -4.68]}, "about": "This is the lowest form that was found from starts near the plain cut. One whose atoms have hopped to other sites could be lower.", "largest_move_as_the_opening_relaxed_A": 0.4}, "free_atom_moment_muB": {"r²SCAN+rVV10": 3.0, "HSE06+rVV10": 3.0, "rev-vdW-DF2": 3.0, "RPBE": 3.0}, "energies": {"barrier_from_above_eV": {"r²SCAN+rVV10": 1.31, "HSE06+rVV10": 1.46, "rev-vdW-DF2": 1.22, "RPBE": 1.38}, "binding_energy_eV": {"r²SCAN+rVV10": 5.79, "HSE06+rVV10": 5.87, "rev-vdW-DF2": 5.71, "RPBE": 5.0}, "top_over_the_free_atom_eV": {"r²SCAN+rVV10": -4.47, "HSE06+rVV10": -4.41, "rev-vdW-DF2": -4.49, "RPBE": -3.61}, "deepest_minimum_over_the_solid_metal_eV": {"r²SCAN+rVV10": 2.51}, "top_over_the_solid_metal_eV": {"r²SCAN+rVV10": 3.83}, "deepest_minimum_over_an_adatom_on_the_perfect_sheet_eV": {"r²SCAN+rVV10": -0.99, "HSE06+rVV10": -1.1, "rev-vdW-DF2": -0.52, "RPBE": -0.61}, "top_over_an_adatom_on_the_perfect_sheet_eV": {"r²SCAN+rVV10": 0.32, "HSE06+rVV10": 0.36, "rev-vdW-DF2": 0.7, "RPBE": 0.77}}, "agreement": {"barrier_from_above": "The 4 functionals span 0.24 eV (18% of r²SCAN+rVV10's value), and agree on the sign.", "binding_energy": "The 4 functionals span 0.87 eV (15% of r²SCAN+rVV10's value), and agree on the sign.", "top_over_the_free_atom": "The 4 functionals span 0.88 eV (20% of r²SCAN+rVV10's value), and agree on the sign."}, "rates": {"about": "log₁₀ of the passages a second of an atom at the upper landing, by Arrhenius's law with an assumed, and not calculated, attempt frequency of 10¹³ per second. It leaves out getting away on the far side, and the atom's leaving by easier ways.", "at_100_C": {"r²SCAN+rVV10": -4.7, "HSE06+rVV10": -6.7, "rev-vdW-DF2": -3.5, "RPBE": -5.6, "spread_in_decades": 3.2}, "at_400_C": {"r²SCAN+rVV10": 3.2, "HSE06+rVV10": 2.1, "rev-vdW-DF2": 3.9, "RPBE": 2.7, "spread_in_decades": 1.8}}, "landing_from_above": {"height_A": 1.73, "nearest_neighbours_A": {"Se": [2.53, 2.53], "Hf": [2.79, 2.79, 3.12]}, "guest_hirshfeld_moment_muB": 0.2, "guest_bader_charge_e": 0.0, "largest_move_of_a_sheet_atom_A": 0.34, "cell_moment_muB": {"r²SCAN+rVV10": 1.0, "HSE06+rVV10": 1.0, "rev-vdW-DF2": 1.0, "RPBE": 1.0}, "about_the_moments": "On the finer k-mesh r²SCAN+rVV10 gives the cell 0.11 μB, so these moments, and the splitting of any levels, come partly from the coarser one.", "highest_filled_and_lowest_empty_level_from_the_upper_vacuum_eV": {"r²SCAN+rVV10": [-4.78, -4.62], "HSE06+rVV10": [-4.81, -4.51]}}, "top_of_the_path": {"height_A": 1.07, "nearest_neighbours_A": {"Hf": [2.69, 2.77, 3.19], "Se": [2.71, 2.95]}, "guest_hirshfeld_moment_muB": 0.55, "guest_bader_charge_e": 0.12, "largest_move_of_a_sheet_atom_A": 0.53, "cell_moment_muB": {"r²SCAN+rVV10": 1.0, "HSE06+rVV10": 1.0, "rev-vdW-DF2": 1.0, "RPBE": 1.0}, "about_the_moments": "On the finer k-mesh r²SCAN+rVV10 gives the cell 0.77 μB, so these moments, and the splitting of any levels, come partly from the coarser one.", "highest_filled_and_lowest_empty_level_from_the_upper_vacuum_eV": {"r²SCAN+rVV10": [-4.9, -4.74], "HSE06+rVV10": [-4.95, -4.62]}, "energy_of_bending_the_sheet_alone_eV": 1.12}, "path": {"about": "From above to below, in r²SCAN+rVV10, without the finer mesh. Energies count from the landing from above, and the images' include the smearing's entropy.", "steps": [{"minimum_eV": 0.0, "height_A": 1.73, "nearest_neighbours_A": {"Se": [2.53, 2.53], "Hf": [2.79, 2.79, 3.12]}}, {"hop": "climbed", "top_eV": 1.31, "images_height_A": [1.73, 1.57, 1.07, 0.54, 0.48, 0.01, -0.04], "images_eV": [0.0, 0.3, 1.31, 1.09, 1.08, 1.06, 1.05], "images_cell_moment_muB": [1.0, 1.0, 1.0, 1.0, 1.0, 1.0, 1.0]}, {"minimum_eV": 1.05, "height_A": -0.04, "nearest_neighbours_A": {"Hf": [2.73, 2.73, 2.98], "Se": [2.82, 2.82, 2.92, 2.94]}}, {"hop": "climbed", "top_eV": 1.3, "images_height_A": [-0.04, -0.02, -0.14, -0.65, -0.51, -1.12, -1.73], "images_eV": [1.05, 1.12, 1.08, 0.9, 1.07, 1.3, 0.0], "images_cell_moment_muB": [1.0, 1.0, 1.0, 1.0, 1.0, 1.0, 1.0], "its_dips_relaxed": [{"minimum_eV": 0.88, "height_A": -0.79, "nearest_neighbours_A": {"Se": [2.53, 2.57, 2.62], "Hf": [2.77, 2.9, 2.94]}}]}, {"minimum_eV": 0.0, "height_A": -1.73, "nearest_neighbours_A": {"Se": [2.53, 2.53], "Hf": [2.79, 2.79, 3.12]}}], "crosses_this_far_from_the_axis_A": 0.4, "higher_paths_tops_eV": [1.38, 1.83]}, "structures": {"about": "Cartesian positions in Å, from r²SCAN+rVV10, of the guest and of 24 of the sheet's atoms about its way.", "cell": [[15.019, 0.0, 0.0], [-7.51, 13.007, 0.0], [0.0, 0.0, 17.0]], "empty": ["Hf -1.10 1.91 0.00", "Hf -2.87 4.96 0.00", "Se -0.92 3.84 1.60", "Se -2.86 2.72 -1.60", "Hf 2.87 -4.96 0.00", "Hf 1.10 -1.91 0.00", "Se 2.86 -2.72 1.60", "Se 0.92 -3.84 -1.60", "Hf 3.10 1.79 -0.24", "Se 4.64 0.57 1.47", "Se 2.68 -0.51 -1.49", "Hf 0.95 4.90 -0.06", "Se 2.81 3.73 1.47", "Se 0.90 2.58 -1.49", "Hf 4.72 -1.63 -0.06", "Se 4.85 2.80 -1.69", "Se -4.85 -2.80 1.69", "Hf -4.72 1.63 0.06", "Se -2.68 0.51 1.49", "Se -4.64 -0.57 -1.47", "Hf -0.95 -4.90 0.06", "Hf -3.10 -1.79 0.24", "Se -0.90 -2.58 1.49", "Se -2.81 -3.73 -1.48"], "landing_from_above": ["Ta -0.45 -0.26 1.72", "Hf -0.96 1.72 -0.17", "Hf -2.86 4.88 -0.04", "Se -0.90 3.70 1.49", "Se -2.90 2.71 -1.65", "Hf 2.80 -4.92 -0.04", "Hf 1.01 -1.69 -0.17", "Se 2.75 -2.63 1.49", "Se 0.90 -3.87 -1.65", "Hf 2.83 1.64 -0.08", "Se 4.60 0.52 1.53", "Se 2.82 -0.53 -1.64", "Hf 0.94 4.89 -0.06", "Se 2.75 3.72 1.53", "Se 0.95 2.71 -1.64", "Hf 4.71 -1.63 -0.06", "Se 4.69 2.71 -1.54", "Se -4.72 -2.73 1.75", "Hf -4.67 1.62 -0.01", "Se -2.80 0.69 1.64", "Se -4.57 -0.60 -1.44", "Hf -0.93 -4.85 -0.01", "Hf -2.87 -1.66 0.34", "Se -0.80 -2.77 1.64", "Se -2.81 -3.66 -1.44"], "top_of_the_path": ["Ta 0.15 0.20 1.01", "Hf -1.43 2.19 -0.09", "Hf -2.95 5.00 -0.04", "Se -1.06 3.98 1.70", "Se -3.18 2.84 -1.78", "Hf 2.86 -4.91 -0.13", "Hf 1.33 -1.76 -0.39", "Se 2.89 -2.69 1.43", "Se 0.92 -3.92 -1.78", "Hf 2.95 1.43 0.08", "Se 4.73 0.38 1.63", "Se 3.11 -0.52 -1.79", "Hf 0.94 4.84 0.16", "Se 2.79 3.64 1.64", "Se 0.83 2.38 -1.19", "Hf 4.82 -1.71 -0.12", "Se 4.70 2.69 -1.46", "Se -4.74 -2.76 1.69", "Hf -4.82 1.67 -0.02", "Se -2.73 0.60 1.50", "Se -4.61 -0.55 -1.51", "Hf -0.88 -4.83 -0.03", "Hf -3.03 -1.70 0.22", "Se -0.71 -2.35 1.33", "Se -2.81 -3.69 -1.48"]}, "run_times": ["relaxation with r²SCAN+rVV10 in our DFT code (3 atoms): 8 s on 8 vCPUs (AMD EPYC).", "starting structures, relaxed by the learned potential PET-MAD-S 1.6 (46 atoms): 51 s on 4 vCPUs (AMD EPYC).", "r²SCAN+rVV10 relaxations in our DFT code, with searches for lower electronic states, 30 runs (46 to 47 atoms): 120 to 6,947 s each on 16 vCPUs (AMD EPYC, AMD EPYC 9755, Intel Xeon).", "a search for resting places and paths, by the learned potential PET-MAD-S 1.6 (47 atoms): 419 s on 8 vCPUs (AMD EPYC).", "r²SCAN+rVV10 climbing elastic band in our DFT code, with a search for lower electronic states at its top, 8 runs (47 atoms): 1,055 to 9,446 s each on 16 vCPUs (AMD EPYC, Intel Xeon).", "single points in our DFT code, with searches for lower electronic states, by r²SCAN+rVV10, rev-vdW-DF2, RPBE, 4 runs (1 to 47 atoms): 84 to 1,961 s each on 16 vCPUs (AMD EPYC, Intel Xeon).", "HSE06+rVV10 single point in our DFT code, started from r²SCAN+rVV10's, with searches for lower electronic states, 2 runs (47 atoms): 27 to 59 s each on one H100.", "single points in our DFT code, with searches for lower electronic states, by r²SCAN+rVV10 (46 atoms): 513 s on 16 vCPUs (Intel Xeon).", "HSE06+rVV10 single point in our DFT code, started from r²SCAN+rVV10's, with searches for lower electronic states, 2 runs (1 to 46 atoms): 16 to 49 s each on one H200.", "r²SCAN+rVV10 relaxation of the solid metal in our DFT code (1 atoms): 20 s on 8 vCPUs (AMD EPYC)."]}